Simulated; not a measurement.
{"formula": "BaIn2SnBr6", "space_group": "R3", "property": "effective masses", "method": {"name": "r²SCAN+rVV10 without spin–orbit coupling or phonons, as the bare bands' conductivity masses, averaged over each edge's carriers at 300 K", "program": "The DFT code and BoltzTraP2 26.3.1", "known_error": "In our tests against HSE06 with spin–orbit coupling, r²SCAN's mean masses were 8% off for the electrons of 12 semiconductors and 13% off for the holes of nine, which were mostly too light."}, "notes": ["A carrier's mass is the harmonic mean over directions.", "The distance to the next band is the least at one k-point, among the states within 0.1 eV of the edge.", "Spin–orbit coupling on its heavy atoms can change the masses markedly.", "Coordinates of k are in the reciprocal axes of the conventional cell.", "The remaining notes are on the crystal's structure and ground state.", "The gap of a halide in r²SCAN+rVV10 is typically 25 to 35% too narrow, by our tests."], "caution": "The crystal's structure or ground state is in some doubt; see the notes after the results.", "structure": {"cell": {"a": 8.556, "c": 16.397}, "sites": [["Ba", "3a", 0, 0, 0], ["In", "3a", 0, 0, 0.2652], ["In", "3a", 0, 0, 0.7659], ["Sn", "3a", 0, 0, 0.5161], ["Br", "9b", 0.0529, 0.4053, 0.8032], ["Br", "9b", 0.0169, 0.7574, 0.6318]], "relaxed_in": "r²SCAN+rVV10", "starting_structure": "a calculated one from the Alexandria database"}, "values": {"electron_mass_mₑ": 1.2, "electron_masses_by_direction_mₑ": {"in the ab plane": 2.3, "along c": 0.6}, "electron_density_of_states_mass_mₑ": 1.3, "effective_density_of_conduction_states_at_300_K_per_cm3": 3.8e+19, "conduction_bottom_at": "zone-boundary point k = (0, 0, 1.5)", "distance_to_the_next_conduction_band_eV": 0.7, "hole_mass_mₑ": 1.9, "hole_masses_by_direction_mₑ": {"in the ab plane": 1.8, "along c": 2.3}, "hole_density_of_states_mass_mₑ": 2.0, "effective_density_of_valence_states_at_300_K_per_cm3": 7e+19, "valence_top_at": "zone-boundary point k = (0, 0, 1.5)", "distance_to_the_next_valence_band_eV": 0.05}, "ground_state": {"method": "r²SCAN+rVV10", "program": "dft", "energy_above_hull_meV_per_atom": 91, "magnetic_order": "none"}, "notes_on_the_results": {"notes": ["The remaining notes are on the crystal's structure and ground state.", "The crystal's relaxation moved far from the starting structure."]}, "run_times": {"this_property": ["r²SCAN+rVV10 single point with band energies (10 atoms, 3×3×3 k-mesh, bands at 30 k-points): 20 s on 4 vCPUs (Intel Xeon).", "r²SCAN+rVV10 single point with band energies, 4 runs (10 atoms, 3×3×3 k-mesh): from 18 s (bands at 145 k-points) to 36 s (bands at 320 k-points) on 16 vCPUs (Intel Xeon), summing to 1.8 min.", "BoltzTraP2, band interpolation and Boltzmann transport (10 atoms, 3 bands, 334 irreducible k-points): 4 s on 4 vCPUs (Intel Xeon).", "Together these used 30 vCPU-minutes."]}}